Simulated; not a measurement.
{"material": "amorphous SiO₂/largely crystalline HfO₂ with an oxide layer of 75% Sr and 25% V", "family": "dipole layers between amorphous silica and largely crystalline hafnia", "design": {"dopant": "V", "codopant": "Sr", "share": 75}, "added_cations_1e14_per_cm2": {"Sr": 5.44, "V": 1.81}, "method": "Learned potentials made this structure. NEP89 quenched the two films, and PET-MAD relaxed them, and then, with every mass set to 25 u, melted the middle of the stack at 5000 K, held it at 3200 K for 4.5 ps, cooled it to 1400 K in 9 ps and then to 100 K, and relaxed it. r²SCAN at 500 eV (PAW, Γ point, dipole correction) then relaxed it for up to 12 steps, towards 0.12 eV/Å. Atoms tagged 0 stayed where the potentials put them, and those tagged 2 moved as one body. The undoped stacks' and crystalline oxides' values were calculated beforehand in the DFT code, with the same PAW files. A threshold shift is the vacuum step of a blank, which is the same stack with a layer of HfO₂, less this stack's.", "check_against_measurements": "This method missed its check: for six elements, differences between mean shifts were 0.32 V off, where 0.25 was allowed and predicting no change gives 0.44. That supports a large change's direction, and not its size. The other quantities are unchecked. Measured with Sr alone, in other stacks: the most negative of five caps of unknown dose (Kirsch et al., Applied Physics Letters, 2008), whose shifts were 0.25 to 0.6 V in size (Sivasubramani et al., VLSI Symposium 2007). No measured shift was compared for V.", "limits": "There is no silicon channel, gate metal or fixed charge, and the layer was put at the interface by hand. The potentials have no explicit long-range electrostatics. PET-MAD's energies favour large dipoles more than r²SCAN's do, so it probably exaggerates differences between layers. The slab's free faces can set its gap. The melt's height is fixed by an assumed volume for each oxide, which the added thickness mostly repeats.", "note": "This is one small glass. Its step scatters from glass to glass by 0.6 to 1.2 V, depending on the layer, so only the mean of many is a prediction. A state's shares are as the DFT code divides it among the atoms, and another division would give other shares.", "zero_of_the_shifts": "The blank only adds HfO₂ to HfO₂, which should shift nothing, yet its vacuum step lies 0.26 ± 0.05 V from that of the stack with no layer, for an unknown cause. So the zero of these shifts is unsure by about that much, and those from the blank were mostly more negative than the measured ones.", "threshold_shift_of_all_cells_V": {"mean": -0.966, "standard_error": 0.083, "cells": 128, "mean_from_the_stack_with_no_layer": -0.702}, "r2SCAN": {"vacuum_step_hafnia_less_silica_eV": -0.451, "slab_gap_eV": 2.757, "highest_filled_state_shares": {"Si": 0.02, "O": 0.95, "Hf": 0.0, "V": 0.0, "Sr": 0.02}, "lowest_empty_state_shares": {"Si": 0.0, "O": 0.27, "Hf": 0.04, "V": 0.69, "Sr": 0.0}, "threshold_shift_V": -1.077, "largest_force_left_eV_per_angstrom": 0.1, "dopants": {"Sr": {"effective_coordination_number": 5.52, "oxygen_bond_angstrom": 2.563, "share_of_its_oxygens_on_Si": 0.63, "share_of_its_oxygens_on_Hf": 0.41}, "V": {"effective_coordination_number": 4.14, "oxygen_bond_angstrom": 1.736, "share_of_its_oxygens_on_Si": 0.0, "share_of_its_oxygens_on_Hf": 0.78}}, "Si_O_Si_bridges": 42, "oxygens_on_one_Si": 12, "O_O_bonds": 0}, "structure_from_the_learned_potentials": {"cell_angstrom": [10.5, 10.5, 29.0], "elements": "Si O O O O O O O O O Si O Si O O Si Si Si O O O O Si O O O O O Si O O Si O O O Si Si O O O O O O O O Si O Si O O Si Si Si O Si Si Si Si O O Si O O Si O O O Si O O Si O O O Hf Hf Hf O O Hf Hf O O O O Hf O O O Hf O O Hf O O O Hf O O Hf Hf Hf O Hf O O O O Hf O Hf O O O Hf Hf O O O O Hf O Hf O Hf O O O O Hf O O O O O O O Hf O O O O Hf Hf V O Sr O Sr O V O O Sr O Sr Sr O O O O O Sr", "tags": "1011111110001011000010010010010011111100010010001011111110001100110001112112111111112222111212121212212112212222211121222121221212221121112112221111111111111111111", "positions_angstrom": [[2.108, 6.572, 13.424], [1.604, 3.578, 8.419], [7.158, 3.663, 10.462], [4.613, 4.523, 15.285], [8.481, 6.968, 9.486], [8.735, 1.583, 9.664], [2.614, 10.411, 12.255], [2.693, 6.445, 14.98], [4.557, 9.115, 10.848], [5.848, 6.997, 8.782], [1.526, 3.075, 6.886], [8.261, 9.441, 5.155], [8.579, 2.903, 10.697], [1.726, 1.472, 6.82], [9.365, 8.443, 11.559], [9.341, 9.62, 12.675], [8.939, 3.014, 5.801], [4.393, 4.19, 6.828], [9.164, 0.213, 7.278], [5.529, 4.785, 5.769], [4.592, 1.11, 10.178], [5.599, 0.946, 5.983], [9.341, 0.075, 5.66], [0.018, 0.259, 12.435], [7.541, 5.536, 7.339], [2.897, 3.779, 6.222], [4.297, 3.261, 12.369], [0.413, 10.182, 5.398], [8.28, 0.438, 8.598], [9.616, 8.867, 14.099], [4.138, 5.215, 8.061], [7.196, 8.347, 5.787], [10.041, 3.662, 10.251], [8.517, 9.56, 9.423], [2.26, 3.844, 10.761], [1.427, 0.96, 11.951], [1.861, 8.614, 8.957], [2.457, 5.073, 12.943], [1.435, 9.415, 7.638], [3.192, 10.084, 5.75], [8.231, 4.339, 5.097], [1.184, 1.565, 10.435], [5.116, 2.912, 7.524], [6.744, 0.899, 8.313], [0.431, 8.09, 9.541], [7.1, 5.345, 5.779], [7.702, 2.66, 6.824], [7.386, 6.855, 8.283], [4.468, 5.83, 10.611], [7.171, 6.848, 5.099], [1.041, 3.139, 9.934], [4.337, 6.466, 9.162], [2.724, 3.596, 12.318], [6.548, 2.523, 15.832], [4.114, 10.204, 9.631], [9.355, 8.277, 9.948], [3.748, 9.203, 12.334], [1.708, 10.411, 6.382], [7.702, 8.119, 7.316], [9.097, 1.572, 5.009], [4.31, 6.098, 15.403], [2.898, 7.782, 12.671], [4.488, 10.1, 7.979], [6.295, 1.896, 7.122], [2.52, 9.853, 9.74], [1.732, 2.358, 12.836], [5.653, 8.899, 5.805], [4.717, 10.113, 6.37], [10.487, 3.394, 6.312], [3.027, 7.445, 8.858], [10.027, 7.421, 14.719], [0.46, 7.669, 16.007], [4.782, 5.983, 23.991], [9.266, 4.789, 18.885], [4.751, 3.058, 16.706], [6.221, 9.486, 22.464], [8.647, 5.789, 17.131], [1.633, 4.477, 18.206], [1.064, 0.44, 15.096], [8.707, 0.693, 20.122], [2.619, 7.872, 19.947], [1.485, 5.975, 20.435], [7.372, 0.533, 18.673], [4.34, 4.115, 18.385], [2.341, 5.985, 23.94], [0.971, 2.485, 22.459], [10.033, 9.485, 23.991], [5.106, 0.736, 22.173], [6.886, 4.867, 17.809], [5.319, 6.046, 18.492], [1.244, 9.392, 20.366], [10.355, 7.735, 22.176], [5.283, 0.668, 19.529], [5.108, 7.734, 22.177], [2.034, 0.304, 17.693], [10.357, 4.236, 22.175], [10.43, 3.111, 18.611], [2.341, 2.485, 23.932], [6.141, 7.805, 18.307], [8.887, 4.234, 23.568], [6.224, 2.485, 22.469], [7.6, 4.034, 19.813], [10.033, 5.984, 23.99], [7.521, 7.978, 19.78], [1.69, 7.534, 18.242], [5.107, 4.234, 22.176], [2.382, 0.733, 21.977], [10.398, 5.145, 16.478], [0.972, 5.986, 22.465], [2.341, 9.489, 23.937], [3.635, 4.232, 23.565], [7.592, 2.488, 23.947], [7.635, 4.23, 21.984], [6.315, 9.536, 20.425], [2.732, 4.397, 19.868], [1.581, 6.141, 16.885], [7.634, 0.74, 21.984], [1.316, 2.742, 20.194], [7.634, 7.735, 21.983], [4.782, 9.484, 23.988], [3.635, 0.733, 23.562], [6.355, 2.435, 20.31], [6.221, 5.984, 22.466], [3.984, 6.453, 16.961], [3.636, 7.733, 23.566], [7.591, 9.488, 23.937], [3.194, 2.184, 15.906], [2.385, 4.236, 21.978], [3.7, 1.888, 19.751], [8.886, 7.734, 23.567], [10.035, 2.483, 23.988], [10.355, 0.734, 22.173], [7.928, 10.302, 12.954], [3.694, 9.728, 19.64], [4.782, 2.482, 23.991], [10.438, 0.954, 19.068], [5.41, 1.289, 17.595], [2.084, 0.689, 19.742], [7.592, 5.986, 23.939], [8.506, 2.586, 17.594], [6.71, 5.943, 20.253], [2.384, 7.734, 21.982], [0.972, 9.485, 22.463], [8.887, 0.734, 23.567], [7.343, 1.462, 17.031], [9.066, 2.721, 20.242], [10.406, 9.213, 17.875], [8.579, 2.529, 12.269], [6.791, 8.861, 14.764], [4.889, 9.632, 13.367], [1.741, 1.302, 16.311], [8.746, 7.395, 18.182], [0.502, 6.719, 13.577], [4.786, 3.447, 9.907], [8.069, 0.303, 16.051], [6.041, 1.103, 12.203], [9.492, 1.819, 14.361], [8.604, 6.749, 15.185], [3.923, 6.232, 19.906], [9.036, 9.254, 20.035], [5.365, 6.866, 14.503], [0.488, 2.397, 16.721], [5.752, 5.265, 12.564]]}, "structure_after_r2SCAN": {"cell_angstrom": [10.5, 10.5, 29.0], "elements": "Si O O O O O O O O O Si O Si O O Si Si Si O O O O Si O O O O O Si O O Si O O O Si Si O O O O O O O O Si O Si O O Si Si Si O Si Si Si Si O O Si O O Si O O O Si O O Si O O O Hf Hf Hf O O Hf Hf O O O O Hf O O O Hf O O Hf O O O Hf O O Hf Hf Hf O Hf O O O O Hf O Hf O O O Hf Hf O O O O Hf O Hf O Hf O O O O Hf O O O O O O O Hf O O O O Hf Hf V O Sr O Sr O V O O Sr O Sr Sr O O O O O Sr", "tags": "1011111110001011000010010010010011111100010010001011111110001100110001112112111111112222111212121212212112212222211121222121221212221121112112221111111111111111111", "positions_angstrom": [[2.379, 6.686, 13.347], [1.604, 3.578, 8.419], [7.228, 3.65, 10.515], [5.039, 4.772, 15.056], [8.483, 6.98, 9.49], [8.759, 1.593, 9.65], [2.764, 10.492, 12.221], [3.113, 6.644, 14.85], [4.699, 9.215, 10.797], [5.848, 6.997, 8.782], [1.526, 3.075, 6.886], [8.261, 9.441, 5.155], [8.668, 2.903, 10.705], [1.726, 1.472, 6.82], [9.5, 8.494, 11.538], [9.47, 9.729, 12.606], [8.939, 3.014, 5.801], [4.393, 4.19, 6.828], [9.164, 0.213, 7.278], [5.529, 4.785, 5.769], [4.558, 1.188, 10.126], [5.599, 0.946, 5.983], [9.341, 0.075, 5.66], [0.148, 0.364, 12.359], [7.541, 5.536, 7.339], [2.897, 3.779, 6.222], [4.404, 3.329, 12.311], [0.413, 10.182, 5.398], [8.28, 0.438, 8.598], [9.859, 9.079, 14.048], [4.138, 5.215, 8.061], [7.196, 8.347, 5.787], [10.1, 3.675, 10.239], [8.527, 9.561, 9.418], [2.309, 3.944, 10.751], [1.576, 1.022, 11.905], [1.882, 8.606, 8.951], [2.567, 5.135, 12.958], [1.435, 9.415, 7.638], [3.192, 10.084, 5.75], [8.231, 4.339, 5.097], [1.327, 1.621, 10.394], [5.116, 2.912, 7.524], [6.744, 0.899, 8.313], [0.443, 8.063, 9.486], [7.1, 5.345, 5.779], [7.702, 2.66, 6.824], [7.386, 6.855, 8.283], [4.508, 5.833, 10.61], [7.171, 6.848, 5.099], [1.112, 3.188, 9.942], [4.342, 6.465, 9.168], [2.843, 3.687, 12.284], [7.096, 2.97, 15.675], [4.135, 10.254, 9.616], [9.387, 8.286, 9.94], [3.933, 9.314, 12.294], [1.708, 10.411, 6.382], [7.702, 8.119, 7.316], [9.097, 1.572, 5.009], [4.776, 6.355, 15.167], [3.14, 7.867, 12.546], [4.488, 10.1, 7.979], [6.295, 1.896, 7.122], [2.554, 9.824, 9.751], [1.84, 2.44, 12.794], [5.653, 8.899, 5.805], [4.717, 10.113, 6.37], [10.487, 3.394, 6.312], [3.042, 7.437, 8.845], [10.366, 7.662, 14.643], [0.859, 7.927, 15.886], [5.502, 6.371, 23.805], [9.921, 5.128, 18.755], [5.28, 3.334, 16.499], [6.94, 9.874, 22.278], [9.232, 6.098, 17.036], [2.254, 4.848, 18.03], [1.524, 0.592, 15.035], [9.367, 1.058, 19.923], [3.289, 8.256, 19.745], [2.163, 6.368, 20.237], [8.031, 0.946, 18.46], [4.923, 4.485, 18.137], [3.06, 6.373, 23.754], [1.69, 2.874, 22.273], [10.752, 9.873, 23.805], [5.826, 1.124, 21.987], [7.521, 5.159, 17.727], [5.957, 6.393, 18.271], [1.925, 9.771, 20.176], [11.074, 8.124, 21.99], [5.944, 1.041, 19.355], [5.827, 8.122, 21.991], [2.713, 0.61, 17.528], [11.076, 4.624, 21.989], [11.079, 3.462, 18.39], [3.06, 2.874, 23.746], [6.838, 8.129, 18.05], [9.606, 4.622, 23.382], [6.943, 2.873, 22.283], [8.263, 4.414, 19.68], [10.752, 6.373, 23.804], [8.188, 8.337, 19.584], [2.37, 7.916, 18.026], [5.826, 4.622, 21.99], [3.102, 1.121, 21.791], [10.949, 5.392, 16.349], [1.691, 6.374, 22.279], [3.06, 9.877, 23.751], [4.354, 4.621, 23.379], [8.311, 2.876, 23.761], [8.354, 4.619, 21.798], [7.015, 9.924, 20.224], [3.382, 4.783, 19.672], [2.095, 6.467, 16.745], [8.354, 1.129, 21.798], [1.985, 3.123, 20.003], [8.353, 8.123, 21.797], [5.501, 9.872, 23.802], [4.354, 1.122, 23.376], [7.03, 2.812, 20.134], [6.94, 6.372, 22.28], [4.666, 6.831, 16.705], [4.355, 8.122, 23.38], [8.31, 9.877, 23.751], [3.871, 2.282, 15.583], [3.104, 4.625, 21.792], [4.369, 2.26, 19.555], [9.605, 8.123, 23.381], [10.754, 2.872, 23.802], [11.074, 1.123, 21.987], [8.007, 10.298, 12.815], [4.381, 10.095, 19.457], [5.501, 2.871, 23.805], [11.113, 1.325, 18.868], [6.026, 1.631, 17.408], [2.747, 1.073, 19.555], [8.311, 6.374, 23.753], [9.222, 2.904, 17.25], [7.362, 6.342, 20.079], [3.103, 8.123, 21.796], [1.691, 9.873, 22.277], [9.606, 1.123, 23.381], [7.927, 1.85, 16.819], [9.723, 3.066, 20.018], [11.069, 9.561, 17.716], [8.737, 2.551, 12.273], [7.011, 9.07, 14.738], [5.042, 9.791, 13.331], [2.382, 1.515, 16.1], [9.444, 7.707, 18.071], [0.793, 6.923, 13.506], [4.848, 3.484, 9.89], [8.513, 0.68, 15.78], [6.18, 1.207, 12.167], [10.024, 2.141, 14.297], [8.987, 6.936, 15.122], [4.597, 6.615, 19.694], [9.698, 9.626, 19.83], [5.757, 7.068, 14.153], [1.27, 2.735, 16.532], [6.046, 5.252, 12.453]]}, "run_times": ["melt and quench of 2 cells with the learned potential PET-MAD, 64 runs (163 atoms): 2,560 to 5,248 s each on 4 vCPUs (AMD EPYC, Intel Xeon).", "r²SCAN relaxation, 128 runs (163 atoms): 107 to 1,574 s each on 16 vCPUs (AMD EPYC, Intel Xeon).", "HSE06 single point, 4 runs (163 atoms): 439 to 1,027 s each on 16 vCPUs (AMD EPYC, Intel Xeon)."]}